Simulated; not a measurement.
{"formula": "Y3Au3Sb4", "space_group": "I-43d", "property": "point defect", "of": {"defect": "Ba on Au's site"}, "method": {"name": "HSE06 supercell at one k-point, with the atoms held where r²SCAN left them after a search in PBEsol, and corrected for its size", "program": "VASP 6.6.1, with our DFT code for the band gap and the permittivities, and pydefect 0.10.1 for the correction"}, "notes": ["Only the nearest neighbours are listed, so longer bonds may be left out.", "A shallow level's depth isn't the hybrid's own, since the model takes its mass and permittivity from the study in r²SCAN."], "caution": "Some of these results are doubtful; see the notes after them.", "values": {"host_band_gap_eV": 0.97, "stable_charges": [1, 0], "further_charges_may_be_stable": true, "transition_levels": [{"charges": "+1/0", "above_valence_band_eV": 0.97, "below_conduction_band_eV": 0.0, "kind": "shallow donor"}]}, "structure": {"cell": {"a": 9.908}, "sites": [["Y", "12a", 0.375, 0, 0.25], ["Au", "12b", 0.875, 0, 0.25], ["Sb", "16c", 0.0867, 0.0867, 0.0867]], "relaxed_in": "r²SCAN", "starting_structure": "a measured one from the Crystallography Open Database"}, "ground_state": {"method": "r²SCAN", "program": "our DFT code", "energy_above_hull_meV_per_atom": 0, "magnetic_order": "none"}, "notes_on_the_results": {"notes": ["Charges from +1 to −1 were calculated, in a supercell of 60 atoms whose images lie 9.9 Å apart. There, at one mean-value k-point, away from Γ, VASP relaxed 14 defect structures with PBEsol, and then, with r²SCAN, the best at each charge that the defect held. A relaxation stops, often at its first step in the second functional, once it is predicted to gain under 4 meV more in the first or 8 meV in the second, and that gain is counted. One that runs out of steps may have up to 50 meV left. The size correction (after Kumagai and Oba) uses a static permittivity of 31.", "VASP then ran HSE06 on three of the defect's structures and on the perfect cell, with the atoms held. Those are the states that were stable in r²SCAN or might become so, and the hybrid hasn't tested any other charge. The valence-band top is the perfect cell's highest level, moved by r²SCAN's step from its k-point to the true top, and the gap of 1.0 eV is HSE06's by our DFT code. These values leave out spin–orbit coupling, which narrows the ground state's gap by 0.07 eV.", "As the Fermi level rises through the gap, the defect's charge goes from +1 to 0. (+1/0) is shallow: no deeper state of its electron was found, and a hydrogen-like model with a calculated band mass of 0.33 free-electron masses binds it by under 0.01 eV. No negative state was found to be stable in the gap (though the crossing (+1/−1) lies only 0.11 eV inside the conduction band).", "Counting from the valence-band top, the study from r²SCAN's energies, in the same gap, has (+1/0) shallow, under 0.01 eV from the conduction-band bottom by a hydrogen-like model.", "At a charge of +1, it has 2 Y at 2.97 to 3.57 Å and 4 Sb at 3.08 to 3.55 Å, where Au had 4 Sb at 2.78 Å and 4 Y at 3.03 Å (of which 2 Y are now 3.68 to 4.03 Å away and 1 Sb is now 3.69 Å away), and lies 1.3 Å off the site, and one Y atom has moved 1.3 Å away from the defect's site.", "At a charge of −1 the extra electrons spread widely from each of the search's usual starting structures that settled in PBEsol, whose conduction band lies too low. So four distorted starting structures were relaxed again at a k-point where that band lies 0.22 eV higher. The lowest structure that kept those electrons localised gave no such state back at the usual k-point, with its atoms held. A DX centre isn't ruled out.", "The remaining notes are on the crystal's structure and ground state.", "Without spin–orbit coupling, a narrow gap in r²SCAN of a compound of Sb, Te, Hg or Tl can be too wide as well as too narrow."], "on_the_method": {"known_error": "Twenty donors' levels were 0.13 eV from measured ones on average, but the eight deeper than 0.1 eV were 0.3 off and the worst 1.2."}}, "run_times": {"this_property": ["Our DFT code, r²SCAN single point (20 atoms, 3×3×3 k-mesh): 10 s on 4 vCPUs (AMD EPYC).", "Our DFT code, HSE06 single point with band energies (20 atoms, 32 k-points, bands at 1 k-point): 2.7 min on 16 vCPUs (AMD EPYC).", "Our DFT code, r²SCAN single point with band energies (20 atoms, 32 k-points, bands at 4 k-points): 15 s on 4 vCPUs (AMD EPYC).", "Our DFT code, r²SCAN DFPT Γ-point phonons, permittivity and Born charges with their ground state (20 atoms, 4×4×4 k-mesh, further k-points of its own for the field's response): 4.9 min on 16 vCPUs (AMD EPYC).", "pydefect, finite-size charge corrections, 16 runs: 2 to 3 s each on 4 vCPUs, summing to 43 s.", "Its runs, timed or not, include those on the perfect crystal, and the semilocal search for the defect's structures."]}}